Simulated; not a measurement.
{"formula": "YbAl3(BO3)4", "space_group": "R32", "property": "phonon spectrum", "method": {"name": "harmonic phonons by finite displacements in r²SCAN", "program": "The DFT code for the forces and phonopy 4.13 for the interpolation, with our own scripts for the force constants and sums", "known_error": "Our tests against measurement had no spectrum whose electrons changed their state."}, "notes": ["Wavevectors q are in the reciprocal axes of the conventional cell. After ≡ comes the shortest equivalent one.", "The values leave out spin–orbit coupling.", "The remaining notes are on the crystal's structure and ground state.", "r²SCAN binds trivalent Yb too weakly, by about 0.6 eV for each Yb atom beyond its usual error, and divalent YbCl₂ by 0.4, in our tests against measurement. It also puts Yb's filled 4f levels too high, which narrows the gap of a compound of divalent Yb or closes it.", "Beside the open 4f shell of trivalent Ce, Eu or Yb, the gap in r²SCAN usually opens at the 4f levels, and was 4 to 8 times too narrow in our tests on five oxides.", "r²SCAN can choose the wrong magnetic order, or give one to a crystal that really has none."], "caution": "Some of these results are doubtful; see the notes after them.", "structure": {"cell": {"a": 9.268, "c": 7.198}, "sites": [["Yb", "3a", 0, 0, 0], ["Al", "9d", 0.4443, 0, 0], ["B", "3b", 0, 0, 0.5], ["B", "9e", 0.5565, 0, 0.5], ["O", "9e", 0.1488, 0, 0.5], ["O", "9e", 0.4083, 0, 0.5], ["O", "18f", 0.033, 0.8168, 0.1866]], "relaxed_in": "r²SCAN", "starting_structure": "a measured one from the Crystallography Open Database"}, "values": {"has_imaginary_modes": null, "highest_frequency_cm-1": null, "mean_frequency_cm-1": null, "zero_point_energy_meV_per_atom": null, "vibrational_entropy_J_per_K_mol_atoms": null, "isochoric_heat_capacity_J_per_K_mol_atoms": null}, "ground_state": {"method": "r²SCAN", "program": "dft", "energy_above_hull_meV_per_atom": 0, "magnetic_order": "ferromagnetic", "kind_of_order_is_decided_in_this_method": false}, "notes_on_the_results": {"notes": ["The spectrum isn't settled, since shifts of the atoms by about 0.003 Å changed the energy or the moments by more than harmonic forces allow.", "So the following numbers, which the forces give all the same, don't count as values. They may be far off, and show neither that the crystal is stable nor that it would distort. They were found by frozen waves at 6 distinct wavevectors, interpolated by phonopy from a superlattice that is at least 11 Å across. Its magnetic state has less symmetry than its space group, as has any distortion that comes with it, which can split modes, and where it makes two kinds of one named point, the softer is listed. The lowest mode is 60i cm⁻¹ at q = (1/2, 0, 1/2).", "At Γ the optical modes are at 79, 86, 110, 220, 229, 231, 233, 259, 260, 264, 292, 300, 302, 325, 337, 340, 372, 375, 382, 393, 394, 395, 421, 424, 463, 484, 488, 494, 495, 502, 530, 533, 551, 609, 613, 664, 665, 675, 677, 678, 706, 710, 754, 755, 769, 974, 991, 997, 1023, 1266, 1266, 1299, 1299, 1308, 1322, 1341 and 1346 cm⁻¹. That is without the field of a longitudinal wave, with which the highest is 1454 cm⁻¹. The whole spectrum's top is 1455 cm⁻¹.", "On the zone's boundary, where a wave doubles the cell, the lowest mode at each point is 60i cm⁻¹ at q = (1/2, 0, 1/2), 40i cm⁻¹ at q = (0, 1/2, 1) ≡ (1/2, 1/2, 0) and 67 cm⁻¹ at q = (0, 0, 3/2) ≡ (0, 1, 1/2).", "With every imaginary mode, which is 0.3% of all, taken as a real one of the same size, the sums over the zone give a mean frequency of 582 cm⁻¹, a zero-point energy of 108.3 meV per atom, and at 298 K an entropy of 12.3 and a heat capacity of 14.5 J/(K·mol of atoms). The lowest gap in the spectrum runs from 846 to 974 cm⁻¹.", "The remaining notes are on the crystal's structure and ground state.", "The magnetic order is undecided, since the lowest states are too close to rank with confidence.", "A distortion to a lower symmetry strains the crystal by up to 0.5% and shifts atoms by up to 0.05 Å, which is averaged out in the structure that is given."]}, "run_times": {"this_property": ["r²SCAN single point, 202 runs (spin-polarised): from 2.2 min (20 atoms, 336 k-points) to 22 min (40 atoms, 168 k-points) on 16 vCPUs, summing to 29 h.", "r²SCAN single point, 80 runs (40 atoms, 168 k-points, spin-polarised): 6.5 to 27 min each on 32 vCPUs (AMD EPYC), summing to 16 h.", "r²SCAN single point, with its SCF unconverged, 162 runs (40 atoms, 168 k-points, spin-polarised): 7.7 to 38 min each on 16 vCPUs, summing to 46 h.", "PBEsol+U single point, 5 runs (spin-polarised): from 23 s (40 atoms, 32 k-points) to 2.0 min (40 atoms, 108 k-points) on 16 vCPUs (AMD EPYC), summing to 5.5 min.", "PBEsol+U search for the lowest filling of the orbitals (40 atoms, 8 k-points, spin-polarised, light settings): 4.1 min on 4 vCPUs (AMD EPYC).", "PBEsol+U relaxation (40 atoms, 48 k-points, spin-polarised, 8 steps): 3.9 min on 16 vCPUs (AMD EPYC).", "PBEsol+U single point with band energies, 3 runs (20 atoms, 216 k-points, spin-polarised): from 26 s (bands at 42 k-points) to 51 s (bands at 242 k-points) on 16 vCPUs (AMD EPYC), summing to 1.7 min.", "PBEsol+U DFPT permittivity and Born charges with their ground state (20 atoms, 150 k-points, spin-polarised): 5.9 min on 16 vCPUs (AMD EPYC).", "phonopy, phonon spectrum and thermal properties from given force constants (20 atoms): 22 s on 4 vCPUs (Intel Xeon).", "Together these used 1725 vCPU-hours."]}}